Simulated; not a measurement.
{"formula": "Cd2SeS", "space_group": "P3m1", "property": "relaxed structure and formation energy", "method": {"name": "r²SCAN+rVV10", "program": "dft", "known_error": "On compounds with a large volume per atom in our tests, it missed measured formation enthalpies by 0.06 eV per atom and volumes by 1.7% on average. Its competing phases and elements may have used any of our builds. Put on one zero, their energies agreed within 0.13 meV per atom in nine of ten, but about one magnetic run in fifty ended in another state."}, "notes": ["A learned potential took the relaxation's first steps, and DFT finished it. No distortion of lower symmetry was looked for, except any that an order of spins or orbitals brings, so the crystal may be unstable against one.", "The hull is built from a list of measured and predicted phases of these elements, in the same method. Most of those were relaxed by a learned potential and then loosely by DFT, which in a few left the potential's cell as it was.", "A label such as Cd1 counts that element's sites, in the structure's order.", "The formation energy is relative to hcp Cd, trigonal Se and orthorhombic S₈.", "Our list of phases has no other structure of this formula, so none was compared.", "The relaxed crystal is itself among the listed phases, one from the Materials Project.", "The gap in r²SCAN+rVV10 is typically 20 to 30% too narrow, by our tests."], "values": {"formation_energy_eV_per_atom": -0.749, "energy_above_hull_meV_per_atom": 7, "cohesive_energy_eV_per_atom": 2.86, "band_gap_eV": 1.19, "gap_is_direct": true, "least_direct_gap_eV": 1.19, "density_g_per_cm3": 5.23, "volume_Å3_per_atom": 26.68, "magnetic_order": "none", "dimensions_of_bonding": 3, "is_polar": true, "nearest_neighbours_Å": {"Cd–S": 2.54, "Cd–Se": 2.62}, "neighbours": {"Cd1": "3 S at 2.56 Å and 1 Se at 2.65 Å [CdS₃Se tetrahedron]", "Cd2": "1 S at 2.54 Å and 3 Se at 2.62 Å [CdSSe₃ tetrahedron]", "Se": "4 Cd (3 at 2.62 and 1 at 2.65 Å)", "S": "4 Cd (1 at 2.54 and 3 at 2.56 Å)"}, "lowest_mixture_of_other_formulas": [{"formula": "CdS", "space_group": "P6_3mc", "share_of_atoms": 0.5, "formation_energy_eV_per_atom": -0.786, "structure_is_from": "the Materials Project"}, {"formula": "CdSe", "space_group": "P6_3mc", "share_of_atoms": 0.5, "formation_energy_eV_per_atom": -0.726, "structure_is_from": "the Materials Project"}], "energy_above_that_mixture_meV_per_atom": 7}, "structure": {"cell": {"a": 4.227, "c": 6.896}, "sites": [["Cd", "1a", 0, 0, 0], ["Cd", "1b", "1/3", "2/3", 0.4787], ["Se", "1a", 0, 0, 0.6162], ["S", "1b", "1/3", "2/3", 0.111]], "relaxed_in": "r²SCAN+rVV10", "before_relaxation": {"source": "a calculated one from the Materials Project", "space_group": "P3m1", "cell": {"a": 4.298, "c": 7.008}, "sites": [["Cd", "1a", 0, 0, 0], ["Cd", "1b", "1/3", "2/3", 0.4806], ["Se", "1a", 0, 0, 0.6161], ["S", "1b", "1/3", "2/3", 0.1127]]}}, "notes_on_the_results": {"notes": ["Through its 1 Se and 3 S, Cd1 shares corners with 12 Cd (Cd–S/Se–Cd 107 to 111°). Through its 3 Se and 1 S, Cd2 shares corners with 12 Cd (Cd–S/Se–Cd 107 to 111°).", "No moments survive from a start with parallel spins.", "The band gap is direct, at Γ."]}, "run_times": {"relaxation_and_ground_state": ["r²SCAN+rVV10 single point, 2 runs (4 atoms): 9 s (108 k-points, spin-polarised) and 10 s (450 k-points) on 4 vCPUs (AMD EPYC).", "r²SCAN+rVV10 relaxation (4 atoms, 108 k-points, 5 steps): 9 s on 4 vCPUs (AMD EPYC).", "r²SCAN+rVV10 single point with band energies, 2 runs (4 atoms, 144 k-points): 6 s (bands at 3 k-points) and 15 s (bands at 69 k-points) on 4 vCPUs.", "Together these used 3.3 vCPU-minutes."]}}